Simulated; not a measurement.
{"formula": "La2PdSb2", "space_group": "P6_3mc", "property": "Mössbauer parameters", "of": {"nucleus": "121Sb"}, "method": {"name": "r²SCAN+rVV10", "program": "dft", "known_error": "In our tests its isomer shifts missed 16 measured ones by 0.5 mm/s on average, and its quadrupole couplings missed 83 measured ones of various elements, three of them Sb's, by 10% in the median."}, "notes": ["The parameters are for atoms at rest. Velocities are for the γ ray of 37.13 keV. The coupling is eQVzz, for the ground level's tabulated quadrupole moment Q of −543 mb (Stone, IAEA, INDC(NDS)-0833, 2021). A site's number counts its element's sites in the structure's order.", "The isomer shift is against InSb, from the density at the nucleus by a straight line that is fitted to the measured shifts of 16 sites. In our tests that line put InSb itself at +0.47 mm/s, and not at zero. How well it ranks similar crystals hasn't been tested.", "Spin–orbit coupling is left out, which can move the gradients at and beside Sb. In our tests it moved some heavy elements' by next to nothing, and Bi's in Bi₂Se₃ by over half."], "caution": "The crystal's structure or ground state is in some doubt; see the notes after the results.", "values": {"sites": {"Sb1": {"isomer_shift_mm_per_s": 1.05, "quadrupole_coupling_mm_per_s": -0.84, "Vzz_1e21_V_per_m2": 1.92, "asymmetry": 0, "Vzz_axis": "along c"}, "Sb2": {"isomer_shift_mm_per_s": 1.96, "quadrupole_coupling_mm_per_s": 4.88, "Vzz_1e21_V_per_m2": -11.1, "asymmetry": 0, "Vzz_axis": "along c"}}, "mean_isomer_shift_mm_per_s": 1.5}, "structure": {"cell": {"a": 4.62, "c": 15.713}, "sites": [["La", "2b", "1/3", "2/3", 0], ["La", "2b", "1/3", "2/3", 0.2598], ["Pd", "2a", 0, 0, 0.1252], ["Sb", "2a", 0, 0, 0.3805], ["Sb", "2b", "1/3", "2/3", 0.632]], "relaxed_in": "r²SCAN+rVV10", "starting_structure": "a calculated one, made by putting other elements into a structure from the Materials Project or the Crystallography Open Database and relaxing it with the learned potential PET-OMat"}, "ground_state": {"method": "r²SCAN+rVV10", "program": "dft", "energy_above_hull_meV_per_atom": 1, "magnetic_order": "none"}, "notes_on_the_results": {"notes": ["By Löwdin's projections, Sb1's valence shell holds 1.55 s and 3.92 p electrons, of which the p orbital along the axis of Vzz holds 1.29 electrons, and the two across it 1.31 each on average; Sb2's valence shell holds 1.50 s and 3.84 p electrons, of which the p orbital along the axis of Vzz holds 1.37 electrons, and the two across it 1.23 each on average. These counts move charge from anions to cations, so they compare only between sites with like neighbours, and to about 0.03 electron. In our tests an imbalance of under 0.2 electron followed the gradient poorly. In a few test crystals an s electron was worth about −19 mm/s of shift, and a p electron +1.", "The remaining notes are on the crystal's structure and ground state.", "The ground state's bands, in r²SCAN+rVV10, touch or overlap only slightly, and that functional can close a real gap."]}, "run_times": {"this_property": ["r²SCAN+rVV10 single point with electric field gradients, 2 runs (10 atoms): 20 s (784 k-points) and 34 s (1,800 k-points) on 16 vCPUs (AMD EPYC).", "r²SCAN+rVV10 single point (10 atoms, 484 k-points): 61 s on 4 vCPUs (AMD EPYC).", "Together these used 18 vCPU-minutes."]}}